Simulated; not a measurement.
{"formula": "V2S9", "space_group": "C2/c", "property": "band gap", "method": {"name": "HSE06, without phonons or spin–orbit coupling", "program": "dft", "known_error": "In our tests on 44 magnetic insulators of 3d metals, HSE06 missed the measured gap, mostly an edge of absorption, by 0.7 eV on average, and was usually too wide."}, "notes": ["Whether the gap is direct is judged in the zone of the magnetic cell, which is twice as large as the crystal's primitive cell and folds its bands.", "HSE06 can open a false gap in a magnetic chalcogenide, pnictide or intermetallic compound of V, Cr, Fe, Co or Ni that is really a metal, or make a real gap far too wide: in one of our tests three times the measured one.", "The remaining notes are on the crystal's structure and ground state.", "r²SCAN+rVV10 can choose the wrong magnetic order, or give one to a crystal that really has none."], "structure": {"cell": {"a": 10.148, "b": 11.875, "c": 7.715, "beta": 95.23}, "sites": [["V", "8f", 0.1279, 0.2324, 0.4107], ["S", "4e", 0, 0.0883, 0.25], ["S", "8f", 0.0594, 0.1539, 0.974], ["S", "8f", 0.1014, 0.3028, 0.1028], ["S", "8f", 0.1673, 0.3454, 0.6668], ["S", "8f", 0.2358, 0.411, 0.451]], "relaxed_in": "r²SCAN+rVV10", "starting_structure": "a guess, made by putting other elements into another crystal's structure, and relaxing or resizing it with learned potentials"}, "values": {"band_gap_eV": 2.24, "gap_type": "indirect", "least_direct_gap_eV": 2.37, "sizes_of_the_largest_moments_within_atomic_spheres_μB": {"V": 0.97}}, "ground_state": {"method": "r²SCAN+rVV10", "program": "dft", "energy_above_hull_meV_per_atom": 26, "band_gap_eV": 1.22, "magnetic_order": "antiferromagnetic"}, "run_times": {"this_property": ["HSE06 single point with band energies (44 atoms, 6 k-points, bands at 4 k-points, spin-polarised): 15 min on 32 vCPUs (AMD EPYC)."]}}